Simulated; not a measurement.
{"formula": "Ba3Sr4O7", "space_group": "Immm", "property": "point defect", "of": {"defect": "interstitial H"}, "method": {"name": "HSE06 supercell at one k-point, with the atoms held where r²SCAN left them after a search in PBEsol, and corrected for its size", "program": "VASP 6.6.1, with our DFT code for the band gap and the permittivities, and pydefect 0.10.1 for the correction", "known_error": "Hydrogen's levels were 0.09 eV from measured ones on average in eight semiconductors, though in wide gaps it came out deep where a shallow state is also seen."}, "notes": ["Charges from +1 to −1 were calculated, in a supercell of 84 atoms whose images lie 11.3 Å apart. There, at one mean-value k-point, away from Γ, VASP relaxed eleven defect structures with PBEsol, and then, with r²SCAN, the best at each charge that the defect held. A relaxation stops, often at its first step in the second functional, once it is predicted to gain under 4 meV more in the first or 8 meV in the second, and that gain is counted. One that runs out of steps may have up to 50 meV left. The size correction (after Kumagai and Oba) uses a static permittivity of 28 to 43 by axis.", "Only its likeliest places were calculated, so a lower one may have been missed. Only the nearest neighbours are listed, so longer bonds may be left out.", "The remaining notes are on the crystal's structure and ground state.", "The gap in r²SCAN is typically 20 to 30% too narrow, by our tests."], "caution": "Some of these results are doubtful; see the notes after them.", "structure": {"cell": {"a": 3.763, "b": 5.336, "c": 26.466}, "sites": [["Ba", "2a", 0, 0, 0], ["Ba", "4i", 0, 0, 0.1451], ["Sr", "4i", 0, 0, 0.2852], ["Sr", "4i", 0, 0, 0.4282], ["O", "2d", 0.5, 0, 0.5], ["O", "4j", 0.5, 0, 0.0735], ["O", "4j", 0.5, 0, 0.2221], ["O", "4j", 0.5, 0, 0.3597]], "relaxed_in": "r²SCAN", "starting_structure": "a calculated one from the Materials Project"}, "values": {"host_band_gap_eV": 3.86, "stable_charges": null, "transition_levels": [{"charges": "+1/-1", "above_valence_band_eV": null, "below_conduction_band_eV": null}]}, "ground_state": {"method": "r²SCAN", "program": "our DFT code", "energy_above_hull_meV_per_atom": 36, "magnetic_order": "none"}, "notes_on_the_results": {"notes": ["VASP then ran HSE06 on two of the defect's structures and on the perfect cell, with the atoms held. Those are the states that were stable in r²SCAN or might become so, and the hybrid hasn't tested any other charge. The valence-band top is the perfect cell's highest level, moved by r²SCAN's step from its k-point to the true top, and the gap of 3.9 eV is HSE06's by our DFT code.", "As the Fermi level rises through the gap, the defect's charge seems to go from +1 to −1. (+1/−1) isn't settled: at a charge of 0, the search for a trapped electron found only one that has at most a quarter of its orbital on any one atom, and whose depth this method can't give. Whatever that state's energy, the charges +1 and −1 cross 2.87 eV above the valence-band top and 0.98 eV below the conduction-band bottom, so the donor level is at least that deep. The charge of −1 may not be stable at all, since the state at a charge of 0 may lie lower.", "Counting from the valence-band top, the study from r²SCAN's energies, in the same gap, has (+1/−1) unsettled at 2.81 eV.", "At a charge of +1, it has 1 O at 0.97 Å. At a charge of −1, it has 2 Sr at 2.23 Å, 2 Ba at 2.35 Å and 3 O at 2.55 to 2.62 Å.", "HSE06 often makes so wide a gap too narrow, by a few tenths of an eV or, in the widest, by over 2 eV, so levels may lie further from one edge or both than is given, and one just inside the true gap may be missed."]}, "run_times": {"this_property": ["Our DFT code, r²SCAN single point (14 atoms, 48 k-points): 7 s on 4 vCPUs (Intel Xeon 6975P-C).", "Our DFT code, HSE06 single point with band energies (14 atoms, 49 k-points, bands at 3 k-points): 86 s on 16 vCPUs (AMD EPYC).", "Our DFT code, r²SCAN single point with band energies (14 atoms, 120 k-points, bands at 4 k-points): 12 s on 4 vCPUs (Intel Xeon 6975P-C).", "Our DFT code, r²SCAN DFPT Γ-point phonons, permittivity and Born charges with their ground state (14 atoms, 49 k-points, further k-points of its own for the field's response): 91 s on 4 vCPUs (Intel Xeon 6975P-C).", "pydefect, finite-size charge corrections, 22 runs: 2 to 6 s each on 4 vCPUs, summing to 65 s.", "Its runs, timed or not, include those on the perfect crystal, and the semilocal search for the defect's structures."]}}